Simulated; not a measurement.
{"formula": "VZn2Al8", "space_group": "C2/m", "property": "Bader charges", "method": {"name": "r²SCAN, with Bader's analysis of the density", "program": "our DFT code", "known_error": "In our tests on over 100 crystals, our DFT code's and VASP's mean charges of an element differed by 0.01 e in the median, and by about 0.3 e at most, in perchlorates, where our DFT code's match a calculation with all the electrons."}, "notes": ["Sites are numbered by element in the order of the structure's list, and are given only where an element's atoms differ by 0.05 e or more.", "A Bader charge is not an oxidation state: in a salt it's usually smaller, and in an alloy it also counts how the atoms share the space.", "Our own script averages the atoms' charges, and gives any maximum of the density on a bond between two like atoms of a non-metal or metalloid to those atoms.", "Electrons between the atoms, as in an electride, count as an atom's unless the density has a maximum there.", "The remaining notes are on the crystal's structure and ground state.", "r²SCAN can give a metal moments that are too large, or that the real one lacks, and can choose the wrong order."], "structure": {"cell": {"a": 14.197, "b": 3.84, "c": 6.393, "beta": 103.45}, "sites": [["V", "2a", 0, 0, 0], ["Zn", "4i", 0.28, 0, 0.3839], ["Al", "4i", 0.0918, 0, 0.4337], ["Al", "4i", 0.1804, 0, 0.9001], ["Al", "4i", 0.3637, 0, 0.8318], ["Al", "4i", 0.4559, 0, 0.2748]], "relaxed_in": "r²SCAN", "starting_structure": "a calculated one from the Alexandria database"}, "values": {"mean_charges_e": {"V": 0.31, "Zn": -0.59, "Al": 0.11}, "charges_of_unlike_sites_e": {"Al1": 0.09, "Al2": -0.05, "Al3": 0.22, "Al4": 0.17}, "mean_basin_volumes_Å3": {"V": 13.8, "Zn": 17.1, "Al": 15.2}}, "ground_state": {"method": "r²SCAN", "program": "our DFT code", "energy_above_hull_meV_per_atom": 62, "magnetic_order": "antiferromagnetic"}, "run_times": {"this_property": ["Our DFT code, r²SCAN single point with Bader charges (22 atoms, 280 k-points, spin-polarised): 1.8 min on 16 vCPUs (Intel Xeon)."]}}